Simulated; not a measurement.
{"formula": "TlIn3S5", "space_group": "C2/m", "property": "surface energy and band edges", "of": {"face": "(1 0 0)", "terminations": ["S, with In at 1.58 Å beneath it as cut", "S, with S at 0.45 Å and S at 0.85 Å beneath it as cut"]}, "method": {"name": "r²SCAN on a slab", "program": "dft"}, "notes": ["The cut isn't flat, but goes round some atoms.", "The cut breaks 4.0 In–S (2.55 to 2.72 Å) and 4.0 Tl–S (3.27 Å) bonds per nm², besides 4.0 In–S (3.10 Å) and 4.0 Tl–S (3.65 Å) contacts, for the two new faces together.", "The slab's two sides differ, so its energy and stress are their means, and any pair of numbers is in the order of the terminations.", "The slab is bare and stoichiometric. A learned potential (PET-OMat) chose its cut.", "The values leave out spin–orbit coupling.", "The remaining notes are on the crystal's structure and ground state.", "The gap in r²SCAN is typically 20 to 30% too narrow, by our tests."], "caution": "Some of these results are doubtful; see the notes after them.", "values": {"mean_surface_energy_J_per_m2": null, "ionisation_energy_eV": null, "electron_affinity_eV": null}, "structure": {"cell": {"a": 20.585, "b": 3.86, "c": 12.926, "beta": 121.52}, "sites": [["Tl", "4i", 0.2372, 0, 0.2987], ["In", "2a", 0, 0, 0], ["In", "2c", 0, 0, 0.5], ["In", "4i", 0.3374, 0, 0.0986], ["In", "4i", 0.4537, 0, 0.6947], ["S", "4i", 0.0725, 0, 0.8894], ["S", "4i", 0.113, 0, 0.4498], ["S", "4i", 0.239, 0, 0.8709], ["S", "4i", 0.4128, 0, 0.8442], ["S", "4i", 0.4357, 0, 0.3435]], "relaxed_in": "r²SCAN", "starting_structure": "a measured one from the Crystallography Open Database", "slab": {"atoms": 54, "thickness_A": 26.3, "surface_cell": {"a": 3.86, "b": 12.93, "gamma": 90.0}}}, "ground_state": {"method": "r²SCAN", "program": "dft", "energy_above_hull_meV_per_atom": 0, "magnetic_order": "none"}, "notes_on_the_results": {"notes": ["As cut, the slab has an electric field inside, from a polar cut or from charge that passes between its sides, and it wasn't relaxed. Another termination of this face needn't have one. Such a field tilts a slab's levels, and makes its energy depend on its thickness. So its figures are unreliable, and none is given as a value."], "on_the_method": {"known_error": "None applies, since it gives no value."}}, "run_times": {"this_property": ["The learned potential PET-OMat, first guess at the structure, which DFT may not use (18 atoms): 11 s on 4 vCPUs (Intel Xeon).", "The learned potential PET-OMat, screening and relaxations of candidate slabs, 3 runs (at most 128 atoms): from 80 s (1 face) to 12 min (14 faces) on 16 vCPUs (AMD EPYC), summing to 15 min.", "r²SCAN single point, 16 runs: from 11 s (18 atoms, 52 k-points) to 2.1 min (54 atoms, 70 k-points, cell with vacuum) on 16 vCPUs (AMD EPYC), summing to 13 min.", "r²SCAN single point, 3 runs: from 18 s (18 atoms, 36 k-points) to 31 s (36 atoms, 4 k-points, cell with vacuum) on 4 vCPUs, summing to 70 s.", "r²SCAN relaxation in a fixed cell, 6 runs (cell with vacuum): from 31 s (36 atoms, 10 k-points, 7 steps) to 86 s (162 atoms, 2 k-points, 6 steps) on 16 vCPUs (AMD EPYC), summing to 5.7 min.", "r²SCAN single point with band energies, 3 runs (cell with vacuum): from 53 s (54 atoms, 12 k-points, bands at 21 k-points) to 5.2 min (162 atoms, 4 k-points, bands at 14 k-points) on 16 vCPUs (AMD EPYC), summing to 7.2 min.", "r²SCAN single point with band energies, 2 runs (18 atoms, 24 k-points, bands at 1 k-point): 12 s each on 4 vCPUs (AMD EPYC).", "HSE06 single point with band energies (18 atoms, 24 k-points, bands at 2 k-points): 33 s on 16 vCPUs (AMD EPYC).", "HSE06 single point, 3 runs (cell with vacuum): from 56 s (36 atoms, 4 k-points) to 2.1 min (108 atoms, 1 k-point) on 16 vCPUs (AMD EPYC), summing to 4.3 min.", "Together these used 12 vCPU-hours.", "These runs were for 5 cuts of its faces together."]}}